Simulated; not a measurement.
{"formula": "Ba6Zn2Al", "space_group": "Immm", "property": "relaxed structure and formation energy", "method": {"name": "r²SCAN", "program": "dft", "known_error": "On alloys and other crystals with few anions or none in our tests, it missed measured formation enthalpies by 0.05 eV per atom and volumes by 1.5% on average. Its competing phases and elements may have used any of our builds. Put on one zero, their energies agreed within 0.13 meV per atom in nine of ten, but about one magnetic run in fifty ended in another state."}, "notes": ["A learned potential took the relaxation's first steps, and DFT finished it. No distortion of lower symmetry was looked for, except any that an order of spins or orbitals brings, so the crystal may be unstable against one.", "The hull is built from a list of measured and predicted phases of these elements, in the same method. Most of those were relaxed by a learned potential and then loosely by DFT, which in a few left the potential's cell as it was.", "The states at the Fermi level are averaged over about 0.1 eV.", "A label such as Ba1 counts that element's sites, in the structure's order.", "The formation energy is relative to bcc Ba, hcp Zn and fcc Al.", "Our list of phases has no other structure of this formula, so none was compared.", "r²SCAN can give a metal moments that are too large, or that the real one lacks, and can choose the wrong order."], "structure": {"cell": {"a": 11.237, "b": 11.9, "c": 11.873}, "sites": [["Ba", "8l", 0, 0.2507, 0.3217], ["Ba", "8m", 0.2667, 0, 0.3287], ["Ba", "8n", 0.1873, 0.1642, 0], ["Zn", "4g", 0, 0.3962, 0], ["Zn", "4i", 0, 0, 0.1746], ["Al", "2b", 0, 0.5, 0.5], ["Al", "2c", 0.5, 0.5, 0]], "relaxed_in": "r²SCAN", "before_relaxation": {"source": "a calculated one from the Alexandria database", "space_group": "Immm", "cell": {"a": 11.197, "b": 11.803, "c": 11.897}, "sites": [["Ba", "8l", 0, 0.2509, 0.3178], ["Ba", "8m", 0.2647, 0, 0.328], ["Ba", "8n", 0.1985, 0.1657, 0], ["Zn", "4g", 0, 0.3907, 0], ["Zn", "4i", 0, 0, 0.1632], ["Al", "2b", 0, 0.5, 0.5], ["Al", "2c", 0.5, 0.5, 0]]}}, "values": {"formation_energy_eV_per_atom": -0.108, "energy_above_hull_meV_per_atom": 50, "cohesive_energy_eV_per_atom": 2.19, "band_gap_eV": 0.0, "states_at_fermi_level_per_eV_per_atom": 0.82, "unenhanced_sommerfeld_coefficient_mJ_per_K2_per_mol_of_atoms": 1.94, "density_g_per_cm3": 4.11, "volume_Å3_per_atom": 44.1, "magnetic_order": "ferromagnetic", "kind_of_order_is_decided_in_this_method": true, "net_moment_μB_per_formula_unit": 0.54, "dimensions_of_bonding": 3, "is_polar": false, "nearest_neighbours_Å": {"Zn–Zn": 2.47, "Ba–Zn": 3.46, "Ba–Al": 3.62}, "neighbours": {"Ba1": "2 Zn at 3.46 and 4.19 Å, 2 Al at 3.64 and 3.66 Å and 9 Ba at 4.22 to 4.48 Å", "Ba2": "3 Zn (1 at 3.51 and 2 at 3.54 Å), 1 Al at 3.62 Å and 9 Ba at 4.07 to 4.51 Å", "Ba3": "3 Zn (1 at 3.47 and 2 at 3.54 Å), 10 Ba at 3.91 to 4.51 Å and 1 Al at 4.02 Å", "Zn1": "1 Zn at 2.47 Å and 8 Ba (2 at 3.47, 4 at 3.54 and 2 at 4.19 Å)", "Zn2": "8 Ba (2 at 3.46, 2 at 3.51 and 4 at 3.54 Å)", "Al1": "8 Ba (4 at 3.64 and 4 at 4.02 Å)", "Al2": "8 Ba (4 at 3.62 and 4 at 3.66 Å)"}, "shortest_distances_of_other_pairs_Å": {"Zn–Al": 3.86}, "lowest_mixture_of_other_formulas": [{"formula": "Ba2Zn", "space_group": "I4/mmm", "share_of_atoms": 0.667, "formation_energy_eV_per_atom": -0.149, "structure_is_from": "the Materials Project"}, {"formula": "Ba4Al5", "space_group": "P6_3/mmc", "share_of_atoms": 0.2, "formation_energy_eV_per_atom": -0.292, "structure_is_from": "the Materials Project"}, {"formula": "Ba", "share_of_atoms": 0.133}], "energy_above_that_mixture_meV_per_atom": 50}, "run_times": {"relaxation_and_ground_state": ["The learned potential PET-MAD, first guess at the structure, which DFT may not use (18 atoms): 11 s on 4 vCPUs (AMD EPYC).", "r²SCAN single point (18 atoms, 16 k-points, spin-polarised): 76 s on 4 vCPUs (Intel Xeon).", "r²SCAN single point, 12 runs: from 18 s (18 atoms, 72 k-points, light settings) to 3.9 min (72 atoms, 6 k-points, spin-polarised) on 16 vCPUs, summing to 19 min.", "r²SCAN relaxation, 8 runs (spin-polarised): from 60 s (18 atoms, 108 k-points, 2 steps) to 31 min (72 atoms, 16 k-points, 7 steps) on 16 vCPUs, summing to 91 min.", "r²SCAN single point with band energies (18 atoms, 108 k-points, bands at 51 k-points, spin-polarised): 77 s on 16 vCPUs (AMD EPYC).", "Together these used 30 vCPU-hours."]}}